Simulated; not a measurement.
{"formula": "Ba3AuIn3", "space_group": "C2/m", "property": "plasma frequency and Fermi velocity", "method": {"name": "r²SCAN", "program": "The DFT code and BoltzTraP2 26.3.1", "known_error": "In our tests on 28 metals, its plasma frequencies missed the measured ones by 13% in the median and were mostly too high, most of all in the magnets Fe and FeSn, at 1.7 and 2.6 times the measured."}, "notes": ["BoltzTraP2 interpolated the bands from 841 irreducible k-points. The sums over the Fermi surface are at 300 K, without spin–orbit coupling. The plasma frequency is Drude's, unscreened. All electrons are taken to have one mean free path λ, which isn't calculated. Correlations that make electrons heavier are left out."], "values": {"plasma_frequency_eV": 2.43, "rms_fermi_velocity_1e5_m_per_s": 3.5, "resistivity_times_mean_free_path_1e-16_ohm_m2": 31.6, "lowest_plasma_frequency_eV": 1.23, "highest_plasma_frequency_eV": 3.76, "resistivity_times_mean_free_path_along_best_axis_1e-16_ohm_m2": 14.2, "resistivity_times_mean_free_path_along_worst_axis_1e-16_ohm_m2": 103}, "structure": {"cell": {"a": 13.367, "b": 4.44, "c": 17.666, "beta": 105.76}, "sites": [["Ba", "4i", 0.0057, 0, 0.3896], ["Ba", "4i", 0.1204, 0, 0.9228], ["Ba", "4i", 0.2314, 0, 0.2393], ["Au", "4i", 0.3114, 0, 0.6259], ["In", "4i", 0.3072, 0, 0.4594], ["In", "4i", 0.4046, 0, 0.9219], ["In", "4i", 0.4837, 0, 0.7696]], "relaxed_in": "r²SCAN", "starting_structure": "a calculated one from the Alexandria database"}, "ground_state": {"method": "r²SCAN", "program": "dft", "energy_above_hull_meV_per_atom": 74, "magnetic_order": "none"}, "notes_on_the_results": {"notes": ["The plasma frequency is 3.76 eV along b, 1.47 at 5° from [101] and 1.23 at 11° from [10−1], with a root mean square of 2.43. On their own k-mesh, these sums have 0.67 states per eV and atom at the Fermi level.", "The resistivity times λ is 14.2 × 10⁻¹⁶ Ω m² along b, 67.4 at 7° from [101] and 103 at 9° from [10−1], with a harmonic mean of 31.6."]}, "run_times": {"this_property": ["r²SCAN single point with band energies, 7 runs (14 atoms, 90 k-points): from 21 s (bands at 48 k-points) to 79 s (bands at 841 k-points) on 16 vCPUs (AMD EPYC), summing to 5.3 min.", "BoltzTraP2, band interpolation and Boltzmann transport, 4 runs (14 atoms, 9 bands): from 3 s (48 irreducible k-points) to 5 s (841 irreducible k-points) on 4 vCPUs (Intel Xeon), summing to 15 s.", "Together these used 86 vCPU-minutes."]}}